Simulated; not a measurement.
{"formula": "SrCa2", "space_group": "Immm", "property": "Bader charges", "method": {"name": "r²SCAN, with Bader's analysis of the density", "program": "our DFT code", "known_error": "In our tests on over 100 crystals, our DFT code's and VASP's mean charges of an element differed by 0.01 e in the median, and by about 0.3 e at most, in perchlorates, where our DFT code's match a calculation with all the electrons."}, "notes": ["A Bader charge is not an oxidation state: in a salt it's usually smaller, and in an alloy it also counts how the atoms share the space.", "Our own script averages the atoms' charges, and gives any maximum of the density on a bond between two like atoms of a non-metal or metalloid to those atoms.", "Electrons between the atoms, as in an electride, count as an atom's unless the density has a maximum there."], "values": {"mean_charges_e": {"Sr": 0.77, "Ca": -0.38}, "mean_basin_volumes_Å3": {"Sr": 35.0, "Ca": 53.3}, "electrons_outside_the_atoms_per_formula_unit": 0.02}, "structure": {"cell": {"a": 4.076, "b": 5.702, "c": 12.213}, "sites": [["Sr", "2a", 0, 0, 0], ["Ca", "4i", 0, 0, 0.3294]], "relaxed_in": "r²SCAN", "starting_structure": "a calculated one from the Alexandria database"}, "ground_state": {"method": "r²SCAN", "program": "our DFT code", "energy_above_hull_meV_per_atom": 21, "magnetic_order": "none"}, "notes_on_the_results": {"notes": ["The density has maxima away from the nuclei, whose 0.02 electrons per formula unit belong to no atom."]}, "run_times": {"this_property": ["Our DFT code, r²SCAN single point with Bader charges (3 atoms, 1,536 k-points): 17 s on 4 vCPUs (AMD EPYC)."]}}